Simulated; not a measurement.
{"formula": "NH4MgPO4·6H2O", "space_group": "Pmn2_1", "property": "point defect", "of": {"defect": "Li on Mg's site"}, "method": {"name": "HSE06 supercell at one k-point, with the atoms held where r²SCAN+rVV10 left them after a search in PBEsol, and corrected for its size", "program": "VASP 6.6.1, with our DFT code for the band gap and the permittivities, and pydefect 0.10.1 for the correction", "known_error": "Only two deep acceptors' levels were checked, which were 0.06 and 0.13 eV deeper than measured; it binds localised holes less deeply than our study in r²SCAN, by up to 2 eV in the widest gaps."}, "notes": ["Charges from +1 to −1 were calculated, in a supercell of 116 atoms whose images lie 9.2 Å apart. There, at one mean-value k-point, away from Γ, VASP relaxed twelve defect structures with PBEsol, and then, with r²SCAN+rVV10, the best at each charge that the defect held. A relaxation stops, often at its first step in the second functional, once it is predicted to gain under 4 meV more in the first or 8 meV in the second, and that gain is counted. One that runs out of steps may have up to 50 meV left. The size correction (after Kumagai and Oba) uses a static permittivity of 5.4 to 6.9 by axis.", "This Li has no valence electron left to give once the defect's charge is −1, so at +1 the further holes are on the host's atoms. Only the nearest neighbours are listed, so longer bonds may be left out.", "The remaining notes are on the crystal's structure and ground state.", "In a crystal of molecules, the gap in r²SCAN+rVV10 was typically 35 to 45% narrower than by G₀W₀ in our tests."], "caution": "Some of these results are doubtful; see the notes after them.", "structure": {"cell": {"a": 6.902, "b": 6.049, "c": 11.128}, "sites": [["N", "2a", 0, 0.1217, 0.0003], ["H", "2a", 0, 0.1449, 0.0915], ["H", "2a", 0, 0.2709, 0.9529], ["H", "2a", 0, 0.678, 0.3959], ["H", "2a", 0, 0.7769, 0.5278], ["H", "4b", 0.1205, 0.0275, 0.9803], ["H", "4b", 0.1169, 0.5084, 0.2412], ["H", "4b", 0.1808, 0.877, 0.7166], ["H", "4b", 0.1798, 0.6673, 0.9331], ["H", "4b", 0.202, 0.2953, 0.5544], ["H", "4b", 0.2512, 0.1245, 0.7298], ["Mg", "2a", 0, 0.1289, 0.3613], ["P", "2a", 0, 0.499, 0.733], ["O", "2a", 0, 0.4469, 0.2819], ["O", "2a", 0, 0.5198, 0.8714], ["O", "2a", 0, 0.7314, 0.6752], ["O", "2a", 0, 0.8163, 0.4412], ["O", "4b", 0.1839, 0.3755, 0.6918], ["O", "4b", 0.2062, 0.0304, 0.2411], ["O", "4b", 0.2224, 0.235, 0.4718]], "relaxed_in": "r²SCAN+rVV10", "starting_structure": "a measured one from the Crystallography Open Database"}, "values": {"host_band_gap_eV": 6.72, "stable_charges": [1, -1], "further_charges_may_be_stable": true, "transition_levels": [{"charges": "+1/-1", "above_valence_band_eV": 1.24, "below_conduction_band_eV": 5.48}]}, "ground_state": {"method": "r²SCAN+rVV10", "program": "our DFT code", "energy_above_hull_meV_per_atom": 0, "magnetic_order": "none"}, "notes_on_the_results": {"notes": ["VASP then ran HSE06 on three of the defect's structures and on the perfect cell, with the atoms held. Those are the states that were stable in r²SCAN or might become so, and the hybrid hasn't tested any other charge. The valence-band top is the perfect cell's highest level, moved by r²SCAN's step from its k-point to the true top, and the gap of 6.7 eV is HSE06's by our DFT code.", "As the Fermi level rises through the gap, the defect's charge goes from +1 to −1. (+1/−1) lies 1.24 eV above the valence-band top and 5.48 eV below the conduction-band bottom. It takes more than one electron at once (negative U), and there the charge 0 lies 0.34 eV higher.", "Counting from the valence-band top, the study from r²SCAN+rVV10's energies, in the same gap, has (0/−1) at 2.29 eV. That study's energy at a charge of 0 isn't plain r²SCAN's, whose self-interaction tends to spread a carrier. The trapped hole's energy is taken from its orbital, as calculated in the same structure without that carrier.", "At a charge of −1, it has 6 O at 2.04 to 2.25 Å, where Mg had 6 O at 2.04 to 2.12 Å. At a charge of +1, it has 6 O at 1.95 to 2.38 Å, where Mg had 6 O at 2.04 to 2.12 Å, and lies 0.3 Å off the site, and one O atom has moved 1.2 Å off its site, and two O have formed a bond of 1.46 Å.", "At a charge of −1, HSE06 leaves a force of 1.2 eV/Å, net of any in the perfect cell, on an atom, so that state might gain up to some tenths of an eV by relaxing. With self-interaction taken out, the study in r²SCAN traps a hole 2.29 eV from the valence-band top, at a charge of 0. Methods can differ by half an eV or more on such a carrier, even on one structure.", "No starting structure put a second hole into the first one's distortion, so a state with two may lie lower than any here, which would deepen its level or add one.", "HSE06 often makes so wide a gap too narrow, by a few tenths of an eV or, in the widest, by over 2 eV, so levels may lie further from one edge or both than is given, and one just inside the true gap may be missed."]}, "run_times": {"this_property": ["Our DFT code, r²SCAN single point (58 atoms, 24 k-points): 25 s on 4 vCPUs (AMD EPYC).", "Our DFT code, r²SCAN single point (58 atoms, 90 k-points): 10 s on 16 vCPUs (AMD EPYC).", "Our DFT code, r²SCAN single point with band energies, 3 runs (58 atoms): from 16 s (24 k-points, bands at 58 k-points) to 25 s (75 k-points, bands at 4 k-points) on 16 vCPUs, summing to 64 s.", "Our DFT code, HSE06 single point with band energies (58 atoms, 18 k-points, bands at 1 k-point): 94 s on 16 vCPUs (AMD EPYC).", "Our DFT code, r²SCAN DFPT Γ-point phonons, permittivity and Born charges with their ground state (58 atoms, 24 k-points, further k-points of its own for the field's response): 4.7 min on 16 vCPUs (Intel Xeon).", "pydefect, finite-size charge corrections, 23 runs: 2 to 3 s each on 4 vCPUs, summing to 54 s.", "Its runs, timed or not, include those on the perfect crystal, and the semilocal search for the defect's structures."]}}